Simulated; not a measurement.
{"material": "amorphous Ge₃₅Sb₁₄Se₅₁", "family": "infrared chalcogenide glasses", "design": {"base": "Se", "second": "Ge", "second_percent": 35, "third": "Sb", "third_percent": 14, "fourth": null, "fourth_percent": 0}, "nominal_atomic_percent": {"Ge": 35.0, "Sb": 14.0, "Se": 51.0}, "method": "One cell of this glass, which learned potentials quenched from the melt and DFT then relaxed. One cell's values scatter about the glass's. The melts were cooled under a load, which was chosen to bring six trial glasses near their measured densities. So fast a quench leaves more disorder than a real glass has, and the composition may really crystallise or unmix. VASP then calculated the cells in r²SCAN+rVV10 at one k-point, without spin. A learned potential proposes how the ions follow a strain or a field, and directions in which it slides are pinned. That can leave one cell's modulus a fifth too high. The moduli are Voigt's averages, an upper bound. Neighbours are counted within 0.4 Å of the sum of their covalent radii but not across four-membered rings, and their means are over the atoms. The mean bond length averages each kind of bond's median. The formation energy is from the elements' crystals and molecules, with no correction. The electrons' responses are plain r²SCAN's. The spectrum is of independent electrons on a finer mesh, with the empty bands raised by HSE06's shift. Tauc's line is fitted where α is 100,000 to 400,000 per cm. The index is at 1550 nm, from that spectrum alone. The index leaves out the defects' absorption, below the Tauc gap or under 0.25 eV in r²SCAN. A nearly gapless cell's index can be a fifth from the others'.", "check_against_measurements": {"summary": "Against measurements on chalcogenide films and glasses, this method's mean error, and its root-mean-square error in a change, were: density 3% low and 4% (32 cases, and 1 with no value); Young's modulus 14% low and 20% (32 cases); index 7% high and 11% (18 cases); dielectric constant κ 4% high and 24% (8 cases, and 2 with no value); Tauc gap 22% low and 29% (27 cases). Over amorphous materials of all sorts, they were 1% high and 2% for 50 bond lengths, and 1% high and 13% for 53 coordination numbers. Between like materials the Tauc gap did no better than predicting no change. There were too few cases to judge dielectric constant κ. No formation energy or thermal conductivity was compared.", "properties": {"density": {"bar": "met", "least_change_taken_as_resolved": "10%"}, "Young's modulus": {"bar": "missed, with an error in a change of 20%, against a bar of 13% and 44% for predicting no change", "least_change_taken_as_resolved": "22%"}, "refractive index": {"bar": "missed, with an error in a change of 11%, against a bar of 3.5% and 22% for predicting no change", "least_change_taken_as_resolved": "13%"}, "mean bond length": {"bar": "missed, with an error in a change of 2.7% among films, against a bar of 2% and 22% for predicting no change", "least_change_taken_as_resolved": "4%"}, "mean coordination number": {"bar": "missed, with an error in a change of 13% (15% among films), against a bar of 10% and 69% for predicting no change", "least_change_taken_as_resolved": "17%"}}, "failed": {"Tauc gap, between like materials": "an error in a change of 29%, against a bar of 9% and 24% for predicting no change"}}, "atoms_in_the_cell": {"Ge": 35, "Sb": 14, "Se": 51}, "density_g_per_cm3": 4.731, "youngs_modulus_gpa": 22.264, "mean_coordination": 2.88, "mean_bond_length_angstrom": 2.502, "formation_energy_ev_per_atom": -0.121, "static_dielectric_constant": 15.321, "refractive_index": 3.345, "tauc_gap_ev": 1.087, "bulk_modulus_gpa": 17.539, "shear_modulus_gpa": 8.64, "electronic_dielectric_constant": 10.083, "hse06_gap_between_levels_at_gamma_ev": 1.005, "failures": [], "structure_from_the_learned_potential": {"cubic_cell_side_angstrom": 14.199, "positions_angstrom": {"Ge": [[1.769, 2.671, 5.232], [13.743, 10.555, 7.16], [10.51, 9.653, 9.521], [12.88, 10.296, 9.51], [1.856, 3.783, 9.517], [3.052, 13.203, 1.883], [2.058, 3.585, 0.692], [8.198, 0.957, 4.27], [6.749, 0.828, 2.206], [2.763, 4.805, 6.075], [2.914, 0.612, 6.263], [0.629, 7.379, 3.776], [7.867, 2.523, 7.64], [10.466, 4.323, 12.729], [12.916, 7.871, 12.546], [3.856, 2.402, 9.064], [11.044, 6.026, 3.267], [5.425, 2.898, 7.259], [5.274, 10.143, 11.476], [0.463, 9.932, 3.742], [9.374, 0.781, 13.363], [10.197, 7.278, 6.585], [9.678, 3.78, 8.964], [1.875, 10.167, 10.902], [9.217, 12.791, 1.969], [7.956, 6.719, 9.988], [0.027, 8.521, 0.317], [13.102, 5.858, 4.725], [7.182, 6.002, 0.574], [1.292, 2.344, 2.761], [9.549, 5.282, 0.609], [6.437, 8.229, 14.161], [13.585, 3.452, 5.14], [8.349, 13.312, 5.979], [3.543, 1.746, 14.091]], "Sb": [[3.231, 13.066, 11.767], [2.396, 12.326, 5.4], [12.586, 4.104, 8.562], [0.396, 3.312, 12.818], [11.877, 12.419, 4.263], [5.4, 0.709, 12.429], [3.937, 5.457, 1.553], [3.779, 8.172, 0.347], [12.708, 5.293, 11.73], [3.043, 10.75, 7.846], [6.778, 10.11, 8.072], [6.328, 8.603, 3.562], [13.123, 11.628, 13.259], [10.16, 13.666, 9.643]], "Se": [[2.981, 0.273, 8.662], [6.538, 6.045, 2.899], [10.226, 7.507, 10.5], [11.867, 2.626, 6.527], [9.152, 11.417, 10.412], [13.001, 9.874, 1.804], [4.726, 11.529, 13.308], [1.303, 9.045, 6.884], [9.506, 7.496, 4.372], [12.539, 9.936, 5.151], [7.291, 9.032, 12.075], [8.685, 5.665, 7.627], [9.978, 12.748, 13.926], [13.289, 12.341, 10.634], [8.424, 0.632, 11.201], [6.842, 12.706, 1.888], [9.847, 9.526, 7.218], [5.356, 2.739, 10.825], [5.113, 1.264, 5.547], [5.538, 4.55, 13.883], [8.567, 4.392, 11.126], [8.505, 3.003, 5.354], [5.525, 11.766, 9.74], [3.67, 8.472, 10.997], [7.819, 2.088, 0.434], [1.3, 10.367, 13.47], [7.658, 9.491, 1.542], [2.79, 6.62, 4.532], [11.405, 9.727, 12.705], [7.824, 0.106, 8.127], [10.195, 0.539, 2.976], [1.463, 5.568, 7.977], [5.104, 5.11, 6.512], [3.988, 9.312, 2.664], [1.048, 14.124, 2.912], [0.184, 12.802, 6.739], [14.189, 2.284, 9.552], [9.917, 4.03, 2.577], [10.676, 13.029, 6.487], [0.758, 6.592, 1.478], [1.927, 14.016, 13.888], [14.172, 8.436, 10.424], [2.111, 4.854, 11.625], [12.493, 6.837, 6.848], [6.775, 11.538, 5.864], [13.149, 2.838, 2.886], [9.978, 10.977, 3.213], [11.321, 2.114, 13.139], [10.97, 7.122, 1.12], [4.723, 8.968, 7.008], [4.37, 1.34, 2.21]]}}, "structure_relaxed_by_dft": {"cubic_cell_side_angstrom": 14.267, "positions_angstrom": {"Ge": [[1.738, 2.696, 5.272], [13.761, 10.636, 7.174], [10.482, 9.781, 9.474], [12.86, 10.399, 9.529], [2.338, 3.872, 9.477], [2.137, 12.773, 1.81], [2.072, 3.432, 0.717], [8.243, 1.029, 4.267], [6.596, 1.369, 2.263], [2.93, 4.82, 5.981], [3.005, 0.682, 6.282], [0.641, 7.418, 3.779], [8.125, 2.583, 7.76], [10.725, 4.267, 12.771], [12.532, 7.925, 12.544], [4.254, 2.399, 9.121], [11.101, 6.056, 3.328], [5.723, 2.878, 7.203], [5.16, 10.15, 11.54], [0.442, 9.981, 3.735], [9.552, 0.828, 13.437], [10.241, 7.33, 6.673], [9.886, 3.999, 9.053], [1.723, 10.156, 10.983], [9.194, 13.0, 2.003], [8.023, 6.733, 10.109], [14.012, 8.48, 0.249], [13.176, 5.946, 4.852], [7.288, 5.982, 0.513], [1.128, 2.236, 2.787], [9.674, 5.228, 0.556], [6.394, 8.184, 14.187], [13.598, 3.548, 5.372], [8.426, 13.459, 6.007], [3.358, 1.359, 0.159]], "Sb": [[3.186, 13.076, 11.795], [2.371, 12.47, 5.371], [13.287, 4.44, 8.843], [0.697, 3.007, 12.615], [11.834, 12.543, 4.266], [5.335, 0.57, 12.712], [4.08, 5.167, 1.732], [3.715, 7.813, 0.441], [13.087, 5.089, 11.876], [3.027, 10.854, 7.778], [6.761, 10.206, 8.127], [6.325, 8.722, 3.462], [13.188, 11.804, 13.301], [10.111, 13.781, 9.669]], "Se": [[3.234, 0.315, 8.662], [6.682, 6.139, 2.864], [10.304, 7.633, 10.461], [11.955, 2.975, 7.053], [9.075, 11.494, 10.354], [13.046, 9.953, 1.85], [4.604, 11.521, 13.396], [1.264, 9.111, 6.919], [9.57, 7.514, 4.446], [12.572, 10.006, 5.18], [7.204, 9.066, 12.099], [8.67, 5.786, 7.673], [10.019, 12.845, 14.03], [13.38, 12.436, 10.66], [8.522, 0.722, 11.294], [6.85, 13.201, 1.996], [9.801, 9.599, 7.184], [5.572, 2.58, 11.053], [5.239, 1.205, 5.559], [5.586, 4.53, 13.932], [8.694, 4.502, 11.305], [8.966, 2.896, 5.563], [5.478, 11.801, 9.832], [3.566, 8.483, 11.033], [8.001, 2.203, 0.26], [1.169, 10.313, 13.496], [7.519, 9.658, 1.413], [2.864, 6.691, 4.492], [11.362, 10.041, 12.899], [7.872, 0.145, 8.2], [10.349, 0.547, 3.049], [2.085, 5.759, 8.032], [5.319, 4.978, 6.189], [3.918, 9.276, 2.554], [0.336, 14.232, 2.675], [0.217, 12.891, 6.82], [0.529, 2.359, 9.165], [9.969, 4.068, 2.586], [10.735, 13.075, 6.576], [0.694, 6.646, 1.461], [1.6, 13.948, 13.736], [14.048, 8.513, 10.46], [2.251, 4.879, 11.634], [12.551, 6.984, 6.98], [6.791, 11.705, 5.982], [13.139, 3.05, 3.067], [9.918, 11.117, 3.23], [11.567, 2.032, 13.11], [10.944, 7.192, 1.198], [4.721, 9.056, 6.995], [3.868, 0.292, 2.26]]}}, "run_times": ["melt and quench on a learned NEP in LAMMPS, and an anneal on PET-MAD-S 1.6, 6 runs (100 atoms): 709 to 1,558 s each on 4 vCPUs (AMD EPYC, Intel Xeon).", "r²SCAN+rVV10 relaxation in VASP, 6 runs (100 atoms): 361 to 1,157 s each on 16 vCPUs (AMD EPYC, Intel Xeon).", "r²SCAN response to a field in VASP, 4 runs (100 atoms): 1,223 to 2,411 s each on 16 vCPUs (AMD EPYC, Intel Xeon).", "r²SCAN+rVV10 force constants in VASP, 4 runs (100 atoms): 436 to 1,068 s each on 16 vCPUs (AMD EPYC, Intel Xeon).", "r²SCAN+rVV10 elastic constants in VASP, 6 runs (100 atoms): 598 to 1,252 s each on 16 vCPUs (AMD EPYC, Intel Xeon).", "HSE06 levels in VASP, 4 runs (100 atoms): 129 to 247 s each on 16 vCPUs (AMD EPYC, Intel Xeon).", "r²SCAN optical spectrum in VASP, 4 runs (100 atoms): 322 to 599 s each on 16 vCPUs (AMD EPYC, Intel Xeon)."]}